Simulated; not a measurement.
{"formula": "BaEuPBr", "space_group": "R3m", "property": "relaxed structure and formation energy", "method": {"name": "r²SCAN+rVV10", "program": "dft"}, "notes": ["A learned potential took the relaxation's first steps, and DFT finished it. No distortion of lower symmetry was looked for, except any that an order of spins or orbitals brings, so the crystal may be unstable against one.", "The hull is built from a list of measured and predicted phases of these elements, in the same method. Most of those were relaxed by a learned potential and then loosely by DFT, which in a few left the potential's cell as it was.", "Our list of phases has no other structure of this formula, so none was compared.", "r²SCAN can make the volume of a compound of divalent Eu 5% too small."], "caution": "Some of these results are doubtful; see the notes after them.", "values": {"formation_energy_eV_per_atom": -1.818, "energy_above_hull_meV_per_atom": 23, "cohesive_energy_eV_per_atom": 4.23, "band_gap_eV": 0.0, "states_at_fermi_level_per_eV_per_atom": 0.4, "unenhanced_sommerfeld_coefficient_mJ_per_K2_per_mol_of_atoms": 0.93, "density_g_per_cm3": 5.12, "volume_Å3_per_atom": 32.43, "magnetic_order": "ferromagnetic", "kind_of_order_is_decided_in_this_method": false, "net_moment_μB_per_formula_unit": 7.0, "dimensions_of_bonding": 3, "is_polar": true, "nearest_neighbours_Å": {"Eu–P": 2.96, "Ba–P": 3.14, "Eu–Br": 3.26}, "neighbours": {"Ba": "3 P at 3.14 Å and 3 Br at 3.44 Å [BaP₃Br₃ octahedron, angles 81 to 94°]", "Eu": "3 P at 2.96 Å and 3 Br at 3.26 Å [EuP₃Br₃ octahedron, angles 86 to 98°]", "P": "3 Eu at 2.96 Å and 3 Ba at 3.14 Å", "Br": "3 Eu at 3.26 Å and 3 Ba at 3.44 Å"}, "lowest_mixture_of_other_formulas": [{"formula": "Ba2PBr", "space_group": "R-3m", "share_of_atoms": 0.5, "formation_energy_eV_per_atom": -1.852, "structure_is_by_analogy": true}, {"formula": "Eu2PBr", "space_group": "R-3m", "share_of_atoms": 0.5, "formation_energy_eV_per_atom": -1.829, "structure_is_from": "the Materials Project"}], "energy_above_that_mixture_meV_per_atom": 23}, "structure": {"cell": {"a": 4.468, "c": 22.509}, "sites": [["Ba", "3a", 0, 0, 0], ["Eu", "3a", 0, 0, 0.477], ["P", "3a", 0, 0, 0.746], ["Br", "3a", 0, 0, 0.2324]], "relaxed_in": "r²SCAN+rVV10", "before_relaxation": {"source": "a calculated one from the Open Quantum Materials Database", "space_group": "R3m", "cell": {"a": 4.507, "c": 22.897}, "sites": [["Ba", "3a", 0, 0, 0], ["Eu", "3a", 0, 0, 0.4745], ["P", "3a", 0, 0, 0.7438], ["Br", "3a", 0, 0, 0.2284]]}}, "notes_on_the_results": {"notes": ["The states at the Fermi level are averaged over about 0.1 eV. Its bands overlap so little that this average may be what gives it most of them, so they and the Sommerfeld coefficient are only rough.", "Through its 3 P and 3 Br, Ba shares edges with 6 Ba and 6 Eu, and corners with 6 Eu. Through its 3 P and 3 Br, Eu shares edges with 6 Ba and 6 Eu, and corners with 6 Ba.", "The formation energy is relative to bcc Ba, distorted bcc Eu (antiferromagnetic in r²SCAN+rVV10), black P (measured enthalpies usually start from red P or else from white P, which lies higher) and solid Br₂.", "The magnetic order is undecided, since the lowest states are too close to rank with confidence.", "Any gap is under 0.05 eV, as the valence and conduction bands touch or nearly do. r²SCAN puts europium's filled 4f states too high, which often closes a gap, and then makes its magnetic order unreliable. In that functional the crystal's electrons nearly fill whole bands, so the real one may well be a semiconductor.", "r²SCAN+rVV10 can choose the wrong magnetic order in a metal."], "on_the_method": {"known_error": "On compounds with a large volume per atom in our tests, it missed measured formation enthalpies by 0.06 eV per atom and volumes by 1.7% on average. Its competing phases and elements may have used any of our builds. Put on one zero, their energies agreed within 0.13 meV per atom in nine of ten, but about one magnetic run in fifty ended in another state."}}, "run_times": {"relaxation_and_ground_state": ["The learned potential PET-OMat, first guess at the structure, which DFT may not use (4 atoms): 11 s on 4 vCPUs (Intel Xeon).", "r²SCAN+rVV10 single point, 4 runs (spin-polarised): from 9 s (4 atoms, 400 k-points, light settings) to 30 s (8 atoms, 196 k-points, light settings) on 4 vCPUs, summing to 80 s.", "r²SCAN+rVV10 single point, 4 runs (spin-polarised): from 13 s (8 atoms, 196 k-points, light settings) to 35 s (16 atoms, 100 k-points, light settings) on 16 vCPUs (Intel Xeon), summing to 81 s.", "r²SCAN+rVV10 relaxation, 3 runs (4 atoms, spin-polarised): from 15 s (338 k-points, 5 steps) to 23 s (2,048 k-points, 3 steps) on 16 vCPUs, summing to 58 s.", "r²SCAN+rVV10 single point with band energies, 2 runs (4 atoms, 2,048 k-points, spin-polarised): 20 s (bands at 180 k-points) and 20 s (bands at 10 k-points) on 16 vCPUs (Intel Xeon).", "Together these used 54 vCPU-minutes."]}}